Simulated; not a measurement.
{"formula": "Co6Pt12Cu", "space_group": "R-3", "property": "magnetic ground state among collinear orders", "method": {"name": "r²SCAN", "program": "dft", "known_error": "On metals of V to Ni other than oxides and halides in our tests, it told rightly whether a magnet has a net moment or is an antiferromagnet in 82 of 96, made strong magnets' net moments 14% too large on average, and gave moments to 13 of 22 that have no magnetic order. Its competing phases and elements may have used any of our builds. Put on one zero, their energies agreed within 0.13 meV per atom in nine of ten, but about one magnetic run in fifty ended in another state."}, "notes": ["The moments are spins alone, and a site's is that within a sphere whose radius is about 0.4 of its atom's shortest bond.", "A label such as Pt1 counts that element's sites, in the structure's order.", "The values with spin–orbit coupling rest on a further run, with no atom moved and the spins started along c. All the others leave it out.", "Moments that are too large can reverse the polarisation's sign, as they do in iron.", "r²SCAN puts the magnetic metals Cr, Fe and Co too low in energy beside many of their compounds, so one that has been made can seem unstable, most of all where that element is among its competing phases.", "In our tests r²SCAN made most magnetic metals' net moments too large, a few by over half. A weak moment can be several times too large, and even a large one may not be real."], "caution": "Some of these results are doubtful; see the notes after them.", "values": {"magnetic_order": "ferromagnetic", "kind_of_order_is_decided_in_this_method": true, "net_moment_μB_per_formula_unit": 16.51, "magnetisation_T": 0.72, "site_moments_μB": {"Co": 2.22, "Pt1": 0.35, "Pt2": 0.33}, "spin_polarisation_at_fermi_level_percent": -32, "with_spin_orbit": {"sizes_of_spin_moments_μB": {"Co": 2.2, "Pt": 0.32}, "net_spin_moment_μB_per_formula_unit": 16.21}, "without_it_on_the_same_k_points": {"sizes_of_spin_moments_μB": {"Co": 2.23, "Pt": 0.34}, "net_spin_moment_μB_per_formula_unit": 16.64}, "list_of_orders": [{"order": "parallel spins", "energy_meV_per_magnetic_atom": 0}, {"order": "spins opposed in 1/3 of the Co–Co pairs at 2.66 Å and 1/3 at 2.73 Å", "energy_meV_per_magnetic_atom": 83}, {"order": "spins opposed in 1/3 of the Co–Co pairs at 2.66 Å and none at 2.73 Å", "energy_meV_per_magnetic_atom": 85}, {"order": "spins opposed in 1/6 of the Co–Co pairs at 2.66 Å and 1/3 at 2.73 Å", "energy_meV_per_magnetic_atom": 85}, {"order": "spins opposed in all of the Co–Co pairs at 2.66 Å and all at 2.73 Å", "energy_meV_per_magnetic_atom": 140}]}, "structure": {"cell": {"a": 11.791, "c": 6.626}, "sites": [["Co", "18f", 0.0343, 0.2838, 0.3327], ["Pt", "18f", 0.0124, 0.1413, 0.6638], ["Pt", "18f", 0.0663, 0.5587, 0.6702], ["Cu", "3a", 0, 0, 0]], "relaxed_in": "r²SCAN", "starting_structure": "a calculated one from the Alexandria database"}, "ground_state": {"method": "r²SCAN", "program": "dft", "energy_above_hull_meV_per_atom": 53}, "notes_on_the_results": {"notes": ["By their coarse meshes of k-points, the list's energies can be several meV off.", "The polarisation is averaged over about 0.1 eV, and is negative since it favours the minority spin.", "This is the lowest state found from 12 collinear starts. The list's distances and energies, per Co, are from rougher runs with fewer k-points, on the structure relaxed from parallel spins. With the two compared states relaxed and with the full k-points, the best other state lies 63 meV per Co higher. The list leaves out further states, from +104 up."]}}